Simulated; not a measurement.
{"formula": "Bi7Ta3O18", "space_group": "P1", "property": "Seebeck coefficient against doping and temperature", "of": {"carriers": "electrons"}, "method": {"name": "Boltzmann equation at a constant relaxation time, on HSE06's bands without spin–orbit coupling, as our own script fitted them to its levels and r²SCAN's", "program": "The DFT code and BoltzTraP2 26.3.1", "known_error": "In our only tests with gaps over 1 eV in r²SCAN, on three oxides and TiCoSb, whose gaps reach 2.2 eV, it fell short of all 14 measured coefficients, typically by a third. Those tests were with spin–orbit coupling."}, "notes": ["BoltzTraP2 interpolated the bands from 191 k-points that symmetry leaves distinct, and misses further points near the edges by about 6 meV.", "Each mass is that of one parabolic band with as many electrons and the same conductivity or Seebeck coefficient.", "The values without an axis are for grains of all orientations side by side. In so low a symmetry the axes are the conductivity's principal ones, which are found anew at each doping and temperature.", "While one sign of carrier conducts, the coefficient depends on how the relaxation time changes with energy, and not on its length. The second set of values has scattering in proportion to the density of states, which in doped crystals missed measurements by more, nearly always falling short, and sometimes had the wrong sign.", "The highest power factor is sought among the dopings of 10¹⁷ to 10²¹ per cm³ that give the coefficient the carriers' own sign, and leave the Fermi level within 0.5 eV of the gap.", "Doping only moves the Fermi level in the static crystal's bands, which is crude at 10²¹ per cm³. Phonon drag and polarons are left out, and whether the crystal can be so doped or so heated isn't calculated.", "The remaining notes are on the crystal's structure and ground state.", "With spin–orbit coupling a gap in r²SCAN is usually too narrow, so it needn't be nearer the real one than the gap without."], "caution": "Some of these results are doubtful; see the notes after them.", "structure": {"cell": {"a": 6.655, "b": 7.613, "c": 16.687, "alpha": 103.15, "beta": 94.23, "gamma": 90.06}, "sites": [["Bi", "1a", 0, 0, 0], ["Bi", "1a", 0.0025, 0.4811, 0.9764], ["Bi", "1a", 0.132, 0.0336, 0.5845], ["Bi", "1a", 0.1297, 0.5413, 0.6197], ["Bi", "1a", 0.2998, 0.9045, 0.7992], ["Bi", "1a", 0.3573, 0.3889, 0.7959], ["Bi", "1a", 0.4681, 0.7556, 0.016], ["Bi", "1a", 0.4751, 0.2534, 0.0173], ["Bi", "1a", 0.6162, 0.8046, 0.616], ["Bi", "1a", 0.6292, 0.2927, 0.5884], ["Bi", "1a", 0.669, 0.0984, 0.2009], ["Bi", "1a", 0.7206, 0.5939, 0.1897], ["Bi", "1a", 0.9013, 0.7033, 0.4116], ["Bi", "1a", 0.9587, 0.2159, 0.4048], ["Ta", "1a", 0.1915, 0.8427, 0.188], ["Ta", "1a", 0.1952, 0.341, 0.1902], ["Ta", "1a", 0.418, 0.4611, 0.4167], ["Ta", "1a", 0.4237, 0.9566, 0.4119], ["Ta", "1a", 0.828, 0.6462, 0.7936], ["Ta", "1a", 0.8334, 0.1417, 0.7908], ["O", "1a", 0.1228, 0.579, 0.7598], ["O", "1a", 0.1276, 0.1781, 0.7781], ["O", "1a", 0.1179, 0.505, 0.434], ["O", "1a", 0.1239, 0.9272, 0.4443], ["O", "1a", 0.1348, 0.5978, 0.2007], ["O", "1a", 0.1625, 0.3143, 0.0606], ["O", "1a", 0.1655, 0.739, 0.0616], ["O", "1a", 0.2421, 0.0777, 0.1605], ["O", "1a", 0.2882, 0.8222, 0.6656], ["O", "1a", 0.303, 0.9275, 0.2993], ["O", "1a", 0.3086, 0.9812, 0.9652], ["O", "1a", 0.3179, 0.3677, 0.2978], ["O", "1a", 0.316, 0.4717, 0.9347], ["O", "1a", 0.333, 0.3243, 0.6473], ["O", "1a", 0.3575, 0.2192, 0.4375], ["O", "1a", 0.4568, 0.9779, 0.5372], ["O", "1a", 0.4601, 0.563, 0.5369], ["O", "1a", 0.4711, 0.6983, 0.3952], ["O", "1a", 0.4912, 0.3664, 0.156], ["O", "1a", 0.4913, 0.7872, 0.1577], ["O", "1a", 0.5472, 0.1005, 0.8026], ["O", "1a", 0.553, 0.7032, 0.8035], ["O", "1a", 0.6449, 0.0378, 0.0725], ["O", "1a", 0.6947, 0.0068, 0.4012], ["O", "1a", 0.6992, 0.4034, 0.4058], ["O", "1a", 0.7378, 0.5294, 0.0644], ["O", "1a", 0.7766, 0.5397, 0.6687], ["O", "1a", 0.7744, 0.1382, 0.6723], ["O", "1a", 0.798, 0.41, 0.8208], ["O", "1a", 0.8812, 0.7813, 0.5385], ["O", "1a", 0.8872, 0.8817, 0.764], ["O", "1a", 0.9038, 0.1604, 0.912], ["O", "1a", 0.9113, 0.8939, 0.197], ["O", "1a", 0.9153, 0.2987, 0.2016], ["O", "1a", 0.9311, 0.7474, 0.9066], ["O", "1a", 0.9693, 0.2572, 0.533]], "relaxed_in": "r²SCAN", "starting_structure": "a measured one from the Crystallography Open Database"}, "values": {"net_doping_per_cm3": [1e+18, 1e+19, 1e+20, 1e+21], "seebeck_coefficient_microvolt_per_K": {"300 K": [-500, -303, -112, -16], "600 K": [-563, -365, -169, -36], "900 K": [-617, -419, -224, -71]}, "seebeck_coefficient_with_scattering_by_density_of_states_microvolt_per_K": {"300 K": [-471, -277, -95, 105], "600 K": [-531, -332, -132, 72], "900 K": [-572, -374, -175, 24]}, "seebeck_coefficient_by_axis_microvolt_per_K": {"best conducting": {"300 K": [-500, -302, -109, 7], "600 K": [-559, -361, -163, -19], "900 K": [-609, -411, -216, -58]}, "second": {"300 K": [-492, -296, -107, -47], "600 K": [-552, -354, -156, -76], "900 K": [-600, -402, -206, -108]}, "third": {"300 K": [-524, -327, -133, -11], "600 K": [-602, -404, -210, -17], "900 K": [-663, -465, -271, -47]}}, "conductivity_over_relaxation_time_1e18_per_ohm_m_s": {"300 K": [0.038, 0.38, 4.1, 12], "600 K": [0.033, 0.33, 3.1, 11], "900 K": [0.022, 0.22, 2.0, 9.4]}, "conductivity_over_relaxation_time_by_axis_1e18_per_ohm_m_s": {"best conducting": {"300 K": [0.06, 0.6, 6.4, 15], "600 K": [0.052, 0.52, 4.7, 15], "900 K": [0.034, 0.33, 3.0, 13]}, "second": {"300 K": [0.04, 0.4, 4.1, 12], "600 K": [0.033, 0.33, 2.9, 10], "900 K": [0.02, 0.2, 1.8, 8.5]}, "third": {"300 K": [0.014, 0.14, 1.7, 7.7], "600 K": [0.015, 0.15, 1.6, 7.7], "900 K": [0.012, 0.12, 1.2, 6.7]}}, "fermi_level_above_the_conduction_band_bottom_eV": {"300 K": [-0.09, -0.02, 0.07, 0.26], "600 K": [-0.23, -0.11, 0.03, 0.23], "900 K": [-0.4, -0.23, -0.04, 0.19]}, "conductivity_mass_in_electron_masses": {"300 K": [0.74, 0.74, 0.69, 2.4], "600 K": [0.84, 0.85, 0.92, 2.6], "900 K": [1.3, 1.3, 1.4, 3.0]}, "seebeck_mass_in_electron_masses": {"300 K": [1.1, 1.0, 0.89, 0.52], "600 K": [0.86, 0.85, 0.78, 0.61], "900 K": [0.87, 0.86, 0.85, 0.81]}, "highest_power_factor_over_relaxation_time_1e10_W_per_m_K2_s": {"300 K": 5.7, "600 K": 8.8, "900 K": 10}, "doping_at_that_power_factor_per_cm3": {"300 K": 6e+19, "600 K": 9e+19, "900 K": 2e+20}, "seebeck_coefficient_at_that_power_factor_microvolt_per_K": {"300 K": -157, "600 K": -182, "900 K": -187}, "gap_of_these_bands_eV": 3.66}, "ground_state": {"method": "r²SCAN", "program": "dft", "energy_above_hull_meV_per_atom": 3, "magnetic_order": "none"}, "notes_on_the_results": {"notes": ["The bands are r²SCAN's, corrected by a fit to HSE06's own levels at 47 k-points. Near the edges the fit misses a point that is left out of it by about 16 meV, on average.", "The bands have a gap of 3.66 eV, against a gap of 3.00 eV in r²SCAN.", "Within 0.3 eV of their bottom, the conduction bands have minima at the zone-boundary point k = (0.5, 0, −0.5) (one valley) and at Γ (one valley, 0.29 eV higher). Here k is in the reciprocal axes of the conventional cell. Near the conduction band's bottom the fit misses one of HSE06's own levels by 64 meV, so a valley there may be only the fit's, and the electrons' masses and coefficients may be well off. Valleys with a barrier of under 15 meV between them count as one.", "These bands leave out spin–orbit coupling, which in so large a cell could need more than the 108 GiB of memory that we gave a run. It would change the coefficient wherever it splits or moves a band's edge. In the DFT code's r²SCAN, the bands have a gap of 2.67 eV with it, and a gap of 3.00 eV without.", "The remaining notes are on the crystal's structure and ground state.", "The ground state's band edges weren't searched for again with spin–orbit coupling, so its gap with that may be too wide.", "Without spin–orbit coupling, a wide gap in r²SCAN of an oxide of Bi is typically within about 10% of the measured edge of absorption."]}, "run_times": {"this_property": ["r²SCAN single point with band energies, 8 runs (56 atoms, 12 k-points): from 24 s (bands at 26 k-points) to 2.3 min (bands at 43 k-points) on 16 vCPUs, summing to 8.9 min.", "Gaussian-process model of a hybrid's correction to the bands, 4 runs: 1 to 3 s each on 4 vCPUs (AMD EPYC), summing to 8 s.", "HSE06 single point with band energies, 7 runs (56 atoms, 9 k-points, bands at 6 k-points, light settings): 74 s to 2.4 min each on 32 vCPUs (Intel Xeon), summing to 11 min.", "BoltzTraP2, band interpolation and Boltzmann transport (56 atoms, 27 bands, 191 irreducible k-points): 5 s on 4 vCPUs (AMD EPYC).", "BoltzTraP2, band interpolation and search for valleys (56 atoms, 27 bands, 191 irreducible k-points): 2 s on 4 vCPUs (AMD EPYC).", "Together these used 8.2 vCPU-hours."]}}